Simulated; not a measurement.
{"property": "capture of carriers at a defect's level", "host": "wurtzite ZnO", "formula": "ZnO", "space_group": "P6_3mc", "defect": "Mg on a site of Zn next to Sn on a site of Zn", "symbol": "Mg_Zn–Sn_Zn", "level": "(+2/+1)", "series": ["Capture at the levels of Mg_Zn–Sn_Zn in wurtzite ZnO", "Capture at the (+2/+1) level of Mg_Zn in wurtzite ZnO, alone and with a neighbouring defect", "Capture at the (+2/+1) level of Sn_Zn in wurtzite ZnO, alone and with a neighbouring defect"], "method": "Every value is calculated by DFT, and not measured, in our plane-wave PAW DFT code. Each is under its method's name: the screened hybrid HSE06; DD-r²SCAN, which is r²SCAN with a share of 1/ε∞ = 0.229 of unscreened exact exchange; the middle-range hybrid HISS; or plain r²SCAN, whose gap is too narrow. The cell has 140 sites, on r²SCAN's lattice, with one mean-value k-point and smooth cutoffs centred on 510 eV (HSE06 and HISS) and 540 eV (DD-r²SCAN and r²SCAN). Each charge's start came from a search of many sites, shapes and spins in r²SCAN and HSE06, on an earlier build. HSE06 relaxed those starts. To find two states that a downhill path joins, one charge's structure is then given the other charge and relaxed. Each method relaxed both states at those spins, and followed each along the line through the minima, with closed shells kept unpolarised. Lower electronic states were searched for at both minima's structures, and not at the other points. The points take a looser SCF tolerance than the default, which moved a test's energy by under 0.2 meV. Where the carrier leaves its orbital on the defect, the difference of the two curves is extended as a straight line. Levels have Kumagai and Oba's correction (Phys. Rev. B 89, 195205), and count from that method's own band edges. The ions beyond the cell are added, as a second vibration that a point charge displaces, to the relaxation energies, Huang–Rhys factors, light, barriers and cross-sections. Cross-sections follow Alkauskas, Yan and Van de Walle (Phys. Rev. B 90, 075202), on each method's anharmonic curves. All take HSE06's electron–phonon coupling with the bands within 26 meV of the edge, uncorrected for the cell's charge, and a point charge's Sommerfeld factor at HSE06's harmonic mean mass. That analysis is by our own code. There is no spin–orbit coupling, dispersion term, vibrational entropy or narrowing of the gap by vibrations.", "lab_check": {"result": "This kind missed most of the marks that were set before it was compared with measurements. Only its levels passed. The figures are HSE06's, mostly for Si, Ge and GaN, and no gate oxide or silicon nitride was checked.", "levels": "Passed in HSE06 and DD-r²SCAN, and missed in the other two. 55 of 57 were found, and missed by 0.13 eV on average (10% of the gap), and by up to 0.67. DD-r²SCAN's missed by 0.13, HISS's by 0.18 and r²SCAN's by 0.28. Differences within a host missed by 0.14 eV, which is 90% of their mean size, though those over 0.2 eV had the right sign in 93% of pairs. The only three in oxides (Ga₂O₃ and ZnO) were all about 0.4 eV too shallow (34 to 71% of their depth). HSE06's gaps of GaN and AlN are 8% too narrow, and the other hybrids' 5 to 16% too wide. Oxides' gaps may be further off.", "relaxation_energies": "Missed. 20 were too large by 0.17 eV on average (53% of the measured mean), as an offset and not a factor, and the other hybrids' were larger still. In GaN about 0.07 eV of that comes from how the measured ones are defined. Changes within a host were good to 28%, and those over 0.1 eV had the right sign in 96% of pairs. Ten phonon energies were 37% too low, largely as they leave out the ions beyond the cell.", "light": "Missed. All 16 energies were too low, by 0.45 eV on average (17%; DD-r²SCAN's missed by 12% and HISS's by 11%) and by up to 1.3 in ZnO, though changes over 0.2 eV within a host all had the right sign. Ten widths in GaN were within 11% on average, but their order was unreliable.", "cross_sections": "Missed badly. 30 of 44 got a value. The 16 that release under three times their relaxation energy were off by a median factor of 10, and by up to 10⁵. The other 14 were off by a median factor of about 6,000, and by up to 10¹⁰ or more, nearly all too low, as were all 7 at attractive centres.", "barriers": "Missed. The cross-sections' own had a value for only 11, which missed by 0.02 eV on average, or as much as their size. Of the 16 classical barriers on the curves, 8 were under 0.1 eV, and the rest were 0.12 to 2.3 eV. So a high barrier or a small cross-section here doesn't show that the real capture is slow."}, "known_error": "A random sample, of 69 levels of 25 defects, was repeated in HSE06 in a cell about twice as large, at one k-point. In gaps over 2 eV the levels moved by 0.3% of the gap on average, the relaxation energies by 1.5% of their mean and the barriers by 5% of theirs. In narrower gaps those were 1.3%, 7% and 27%, the last mostly in a few cases. Cross-sections typically moved under twofold, but at worst by over 10⁵ (in Ge). By the later, fuller set of those repeats, about one in nine distances between the minima, and one in seven Huang–Rhys factors, moved by 10% or more. Searching 26 crossings in all coordinates changed their barriers by about 20% of their mean, and lowered 5 by over 0.1 eV. In a small cell, VASP's HSE06 repeated 172 sums of the two relaxation energies to 0.3% of their mean in the wider gaps, and to 0.5% in the narrower. In one more it ended in another electronic state, and was 55% higher. A barrier that rests on an extended curve is rough. Searching 61 defects again, with three times the random moves, found a lower state at 7 of their 183 stable charges (4%).", "definitions": "Q is the mass-weighted distance along the straight line from the higher charge's minimum (x = 0) to the lower's (x = 1). A charge's relaxation energy is its energy at the other's structure above its own minimum. Its phonon energy is from the cell's curvature along Q about that minimum, and its Huang–Rhys factor counts the phonons in its relaxation. A barrier on the curves is the least classical energy at which the two states meet, with the carrier at its band's edge. Tunnelling or a crossing off the line can make a real activation energy far lower, and a repulsive centre's field adds to it. Marcus's is (released − λ)²/4λ, for the mean relaxation energy λ, where the two are within twofold. A capture is inverted if it releases more than the final charge's relaxation energy. Light's energies are vertical ones, between the level and that band's edge. They're given where they lie in the gap and both charges keep the carrier on the defect, and don't show that it glows. A width is at half height, for a Gaussian. It takes one vibration along the line for all those in the cell, and so is narrower than they would give wherever soft and stiff ones both take part. A cross-section is for direct capture by many phonons alone, into one final structure, and is the coefficient over √(3kT/m), with the density-of-states mass. It leaves out capture through excited or hydrogen-like states, other vibrations, Auger capture and light, so a real one can be far larger. The carrier is taken to be in its band, though many oxides trap holes by themselves. A host's atom between the sites, with an empty site beside it, has sometimes just swung aside by about 1 Å, with its bonds whole. A small v is a vacancy.", "notes_with_values_in_HSE06_unless_they_name_another_method": ["Some of these results are doubtful; see the notes after them."], "band_gap_eV": {"HSE06": 2.54, "DD-r²SCAN": 3.35, "HISS": 3.46, "r²SCAN": 1.26}, "level_above_valence_band_eV": {"HSE06": 2.34, "DD-r²SCAN": 2.86, "HISS": 3.11, "r²SCAN": 1.28}, "distance_between_the_minima_u½Å": {"HSE06": 1.17, "DD-r²SCAN": 1.28, "HISS": 1.35, "r²SCAN": 0.85}, "longest_move_of_an_atom_Å": {"HSE06": 0.1, "DD-r²SCAN": 0.12, "HISS": 0.13, "r²SCAN": 0.07}, "part_of_each_relaxation_energy_from_ions_beyond_the_cell_eV": 0.21, "states": [{"charge": 2, "net_spin_μB": 0, "structure_in_HSE06": "One Mg lies on a 4-fold site of Zn, with 4 O at 1.93 to 2.04 Å. One Sn lies on a 4-fold site of Zn, with 4 O at 1.96 to 1.97 Å. Those two atoms are 3.28 Å apart.", "relaxation_energy_eV": {"HSE06": 0.53, "DD-r²SCAN": 0.63, "HISS": 0.78, "r²SCAN": 0.35}, "phonon_energy_meV": {"HSE06": 45, "DD-r²SCAN": 48, "HISS": 53, "r²SCAN": 41}, "Huang_Rhys_factor": {"HSE06": 10.0, "DD-r²SCAN": 12.0, "HISS": 14.0, "r²SCAN": 6.4}}, {"charge": 1, "net_spin_μB": 1, "structure_in_HSE06": "One Mg lies on a 4-fold site of Zn, with 4 O at 1.94 to 2.02 Å. One Sn lies on a 4-fold site of Zn, with 4 O at 2.02 to 2.03 Å. Those two atoms are 3.30 Å apart.", "relaxation_is_a_rough_one_from_an_extended_curve_in": "HSE06, DD-r²SCAN, HISS and r²SCAN", "relaxation_energy_eV": {"HSE06": 0.38, "DD-r²SCAN": 0.43, "HISS": 0.51, "r²SCAN": 0.28}, "phonon_energy_meV": {"HSE06": 28, "DD-r²SCAN": 31, "HISS": 36, "r²SCAN": 26}, "Huang_Rhys_factor": {"HSE06": 8.9, "DD-r²SCAN": 10.0, "HISS": 11.0, "r²SCAN": 5.7}}], "electron_capture": {"reaction": "Mg_Zn–Sn_Zn(+2) + e⁻ → Mg_Zn–Sn_Zn(+1)", "centre": "attractive", "energy_released_eV": {"HSE06": 0.21, "DD-r²SCAN": 0.49, "HISS": 0.35, "r²SCAN": -0.02}, "barrier_rests_on_an_extended_curve_in": "HSE06, DD-r²SCAN and HISS", "barrier_on_the_curves_eV": {"HSE06": 0.02, "DD-r²SCAN": 0.0, "HISS": 0.01, "r²SCAN": 0.09}, "Marcus's_barrier_eV": {"HSE06": 0.03, "DD-r²SCAN": 0.0, "HISS": 0.03, "r²SCAN": 0.09}, "absorbed_light_that_frees_the_carrier_eV": {"HSE06": 0.74, "DD-r²SCAN": 1.12, "HISS": 1.13, "r²SCAN": 0.32}, "no_cross_section": "No usable electron–phonon coupling was obtained."}, "hole_capture": {"reaction": "Mg_Zn–Sn_Zn(+1) + h⁺ → Mg_Zn–Sn_Zn(+2)", "centre": "repulsive", "energy_released_eV": {"HSE06": 2.34, "DD-r²SCAN": 2.86, "HISS": 3.11, "r²SCAN": 1.28}, "barrier_rests_on_an_extended_curve_in": "r²SCAN", "barrier_on_the_curves_eV": {"r²SCAN": "0.3 to 0.4, by where the extension begins"}, "Marcus's_barrier_eV": {"HSE06": 1.96, "DD-r²SCAN": "over 2.5", "HISS": 2.37, "r²SCAN": 0.75}, "emitted_light_eV": {"HSE06": 1.81, "DD-r²SCAN": 2.23, "HISS": 2.33, "r²SCAN": 0.93}, "its_width_at_0_K_eV": {"HSE06": 0.44, "DD-r²SCAN": 0.49, "HISS": 0.54, "r²SCAN": 0.35}, "no_cross_section": "No usable electron–phonon coupling was obtained."}, "agreement_between_methods": {"the_level_lies": {"in the gap's upper half": "HSE06, DD-r²SCAN and HISS", "outside the gap": "r²SCAN"}, "the_lower_barrier_on_the_curves_is": {"the electron's": "HSE06, DD-r²SCAN and HISS"}, "the_electron's_capture_is": {"not inverted": "HSE06, HISS and r²SCAN", "inverted": "DD-r²SCAN"}, "the_hole's_capture_is": {"inverted": "HSE06, DD-r²SCAN, HISS and r²SCAN"}, "range_of_λ_among_the_hybrids_as_percent_of_its_mean": 35}, "atoms_in_HSE06": {"orbital_that_takes_the_carrier": "By Löwdin's projections at x = 0.5 and one k-point, which can make like atoms differ, it has 16% on Sn1 (mostly s), and 23% on the half of the atoms that is furthest from the defect.", "bonds_and_near_distances_that_change_most_Å_from_+2_to_+1": ["O6–Sn1 1.959 → 2.021", "O3–Sn1 1.956 → 2.018", "O4–Sn1 1.956 → 2.017", "O7–Sn1 1.969 → 2.029", "O3–Zn1 2.099 → 2.053", "Zn2–O4 2.099 → 2.053"], "columns": "atom | place at x = 0, in Å from the defect's middle | move to x = 1, in Å | moments at x = 0 and 1, in μB | Bader charges likewise", "nearest_atoms": ["Mg1 | 0.00 -0.96 -1.33 | 0.00 0.01 0.00 | 0.00 0.01 | 1.74 1.73", "Sn1 | 0.00 0.96 1.33 | 0.00 0.00 0.04 | 0.00 0.20 | 2.42 2.13", "O1 | 1.63 -1.85 -1.84 | 0.00 0.00 -0.01 | 0.00 0.00 | -1.40 -1.41", "O2 | -1.63 -1.85 -1.84 | 0.00 0.00 -0.01 | 0.00 0.00 | -1.40 -1.41", "O3 | 1.62 1.89 0.75 | 0.04 0.02 -0.03 | 0.00 0.07 | -1.29 -1.30", "O4 | -1.62 1.89 0.75 | -0.04 0.02 -0.03 | 0.00 0.07 | -1.29 -1.30", "O5 | 0.00 0.95 -1.75 | 0.00 0.00 -0.06 | 0.00 0.01 | -1.41 -1.41", "O6 | 0.00 -0.90 0.72 | 0.00 -0.04 -0.03 | 0.00 0.07 | -1.36 -1.38", "O7 | 0.00 0.95 3.29 | 0.00 0.00 0.10 | 0.00 0.07 | -1.29 -1.30", "Zn1 | 1.66 1.92 -1.35 | -0.01 -0.01 0.02 | 0.00 0.01 | 1.31 1.30", "Zn2 | -1.66 1.92 -1.35 | 0.01 -0.01 0.02 | 0.00 0.01 | 1.31 1.30"]}, "curves_in_HSE06": {"columns": "x | Q in u½Å | the cell's energy in eV above its own minimum, of Mg_Zn–Sn_Zn(+2) | of Mg_Zn–Sn_Zn(+1). Brackets mark a point that the curve leaves out, as one charge's electrons are changing their state there or before it, and a dash one that wasn't obtained.", "points": ["-2.61 | -3.06 | 2.615 | (2.879)", "-1.95 | -2.29 | 1.413 | (1.685)", "-1.31 | -1.53 | 0.612 | (0.877)", "-0.65 | -0.76 | 0.147 | (0.374)", "0.00 | 0.00 | 0.000 | (0.120)", "0.25 | 0.29 | 0.021 | (0.067)", "0.50 | 0.59 | 0.082 | 0.031", "0.75 | 0.88 | 0.182 | 0.008", "1.00 | 1.17 | 0.320 | 0.000", "2.08 | 2.44 | 1.316 | 0.192", "2.86 | 3.35 | 2.377 | 0.626", "3.69 | 4.34 | (3.778) | 1.403", "4.60 | 5.39 | (5.463) | 2.592"]}, "host_crystal": {"primitive_cell_Å": ["3.2354 0.0000 0.0000", "-1.6177 2.8020 0.0000", "0.0000 0.0000 5.2115"], "supercell_matrix": [[2, 4, -1], [1, -3, -1], [-4, -3, -1]], "nearest_image_Å": 12.4, "means_over_directions_in_r²SCAN": {"optical_permittivity": 4.36, "static_permittivity": 9.08, "mean_longitudinal_optical_phonon_meV": 70}, "masses_of_one_band_and_valley_in_HSE06": {"electron": {"density_of_states": 0.25, "harmonic_mean": 0.25}, "hole": {"density_of_states": 1.7, "harmonic_mean": 0.7}}}, "notes_on_the_results": {"notes_with_values_in_HSE06_unless_they_name_another_method": ["In r²SCAN the level lies outside the gap, so one of the two charges would give up its carrier to a band.", "In r²SCAN the carrier's orbital reaches across much of the cell, so its values may depend on the cell's size."]}, "run_times": ["HSE06 relaxation and search for lower electronic states in our DFT code, 3 runs (140 atoms): 19 to 24 s each on one H100.", "HSE06 in our DFT code: both charges' relaxations, the points of both curves, and the searches for lower electronic states (140 atoms): 164 s on one H100.", "HSE06 relaxation of the perfect supercell, and band edges in the primitive cell, in our DFT code (140 atoms): 13 s on one H200.", "HSE06 electron–phonon couplings with the band edges in our DFT code (140 atoms): 74 s on one H100.", "DD-r²SCAN in our DFT code: both charges' relaxations, the points of both curves, and the searches for lower electronic states (140 atoms): 198 s on one H100.", "DD-r²SCAN relaxation of the perfect supercell, and band edges in the primitive cell, in our DFT code (140 atoms): 17 s on one H200.", "HISS in our DFT code: both charges' relaxations, the points of both curves, and the searches for lower electronic states (140 atoms): 201 s on one H100.", "HISS relaxation of the perfect supercell, and band edges in the primitive cell, in our DFT code (140 atoms): 26 s on one H200.", "r²SCAN in our DFT code: both charges' relaxations, the points of both curves, and the searches for lower electronic states (140 atoms): 633 s on 32 vCPUs (Intel Xeon 6975P-C).", "r²SCAN relaxation of the perfect supercell, and band edges in the primitive cell, in our DFT code (140 atoms): 12 s on 32 vCPUs (AMD EPYC)."]}